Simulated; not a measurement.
{"formula": "YPt2Si", "space_group": "Pnma", "property": "surface energy and work function", "of": {"face": "(0 1 0)", "terminations": ["half a plane of Pt, with Pt at 0.71 Å beneath it as cut", "half a plane of Pt, with YSi at 1.38 Å beneath it as cut"]}, "method": {"name": "r²SCAN on a slab", "program": "dft", "known_error": "In our r²SCAN tests, work functions were 0.2 eV too low on average and up to 0.7 (37 faces of 16 crystals), and five elements' mean surface energies within 21% of measurement; compounds' are untested."}, "notes": ["The surface stress is rough: in our test on one face of a metal, it went from 0.8 to 1.9 N/m with the mesh and the thickness.", "The cut leaves half of one plane on each side, and a face that ends in a whole plane can have very different values.", "The slab's two sides differ, so its energy and stress are their means, and any pair of numbers is in the order of the terminations.", "The slab is bare and stoichiometric. A learned potential (PET-OMat) chose its cut and starting positions, from which r²SCAN relaxed it, with its middle held. A reconstruction may have been missed, and no other thickness was tried.", "The values leave out spin–orbit coupling."], "caution": "The crystal's structure or ground state is in some doubt; see the notes after the results.", "values": {"mean_surface_energy_J_per_m2": 1.87, "work_function_eV": [4.52, 3.88], "mean_tensile_surface_stress_averaged_over_directions_N_per_m": -0.1, "outer_atoms_move_out_from_slab_middle_A": [{"Pt": -0.23}, {"Pt": -0.21}]}, "structure": {"cell": {"a": 7.309, "b": 6.927, "c": 5.512}, "sites": [["Y", "4c", 0.0266, 0.25, 0.1367], ["Pt", "8d", 0.1801, 0.0512, 0.5916], ["Si", "4c", 0.3783, 0.25, 0.8634]], "relaxed_in": "r²SCAN", "starting_structure": "a calculated one from the Materials Project", "slab": {"atoms": 32, "thickness_A": 13.9, "surface_cell": {"a": 5.51, "b": 7.31, "gamma": 90.0}}}, "ground_state": {"method": "r²SCAN", "program": "dft", "energy_above_hull_meV_per_atom": 0, "magnetic_order": "none"}, "notes_on_the_results": {"notes": ["The cut breaks 22.3 Y–Pt (2.98 to 3.49 Å), 12.4 Pt–Si (2.47 to 2.61 Å) and 9.9 Pt–Pt (2.75 to 3.02 Å) bonds per nm², for the two new faces together.", "Another cut of this face gives 1.85 J/m², as the mean of its two sides.", "The remaining notes are on the crystal's structure and ground state.", "Learned potentials relaxed some other structures of this formula and put them higher, and DFT didn't calculate them, so one may still be lower."]}, "run_times": {"this_property": ["The learned potential PET-OMat, first guess at the structure, which DFT may not use (16 atoms): 10 s on 4 vCPUs (AMD EPYC).", "The learned potential PET-OMat, screening and relaxations of candidate slabs, 3 runs (at most 112 atoms): from 53 s (1 face) to 2.8 min (13 faces) on 16 vCPUs (AMD EPYC), summing to 4.6 min.", "r²SCAN relaxation in a fixed cell (48 atoms, 24 k-points, cell with vacuum, 6 steps): 5 s on one H100 GPU.", "r²SCAN relaxation in a fixed cell (32 atoms, 42 k-points, cell with vacuum, 5 steps): 48 s on 16 vCPUs (AMD EPYC).", "r²SCAN single point, 3 runs: from 2.0 min (16 atoms, 720 k-points) to 5.5 min (48 atoms, 48 k-points, cell with vacuum) on 4 vCPUs (Intel Xeon), summing to 10 min.", "r²SCAN single point (32 atoms, 80 k-points, cell with vacuum): 4 s on one H100 GPU.", "r²SCAN relaxation in a fixed cell, 2 runs (32 atoms, 35 k-points, cell with vacuum): 59 s (6 steps) and 81 s (5 steps) on 16 vCPUs (AMD EPYC).", "r²SCAN single point, 3 runs: from 33 s (16 atoms, 800 k-points) to 98 s (32 atoms, 80 k-points, cell with vacuum) on 16 vCPUs (AMD EPYC), summing to 3.1 min.", "Together these used 3.6 vCPU-hours and 9 s of an H100.", "These runs were for 4 cuts of its faces together."]}}